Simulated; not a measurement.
{"formula": "Na2GaAlO4", "space_group": "I-4", "property": "Bader charges", "method": {"name": "r²SCAN, with Bader's analysis of the density", "program": "our DFT code", "known_error": "In our tests on over 100 crystals, our DFT code's and VASP's mean charges of an element differed by 0.01 e in the median, and by about 0.3 e at most, in perchlorates, where our DFT code's match a calculation with all the electrons."}, "notes": ["A Bader charge is not an oxidation state: in a salt it's usually smaller, and in an alloy it also counts how the atoms share the space.", "Our own script averages the atoms' charges, and gives any maximum of the density on a bond between two like atoms of a non-metal or metalloid to those atoms.", "The remaining notes are on the crystal's structure and ground state.", "The gap in r²SCAN is typically 20 to 30% too narrow, by our tests."], "structure": {"cell": {"a": 5.093, "c": 7.699}, "sites": [["Na", "2a", 0, 0, 0], ["Na", "2c", 0, 0.5, 0.25], ["Ga", "2b", 0, 0, 0.5], ["Al", "2d", 0, 0.5, 0.75], ["O", "8g", 0.1658, 0.2574, 0.6282]], "relaxed_in": "r²SCAN", "starting_structure": "a calculated one from the Alexandria database"}, "values": {"mean_charges_e": {"Na": 0.87, "Ga": 1.91, "Al": 2.55, "O": -1.55}, "mean_basin_volumes_Å3": {"Na": 8.7, "Ga": 8.9, "Al": 3.6, "O": 17.5}}, "ground_state": {"method": "r²SCAN", "program": "our DFT code", "energy_above_hull_meV_per_atom": 13, "magnetic_order": "none"}, "run_times": {"this_property": ["Our DFT code, r²SCAN single point with Bader charges (8 atoms, 400 k-points): 18 s on 4 vCPUs (Intel Xeon)."]}}